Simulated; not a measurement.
{"formula": "Th4P3S", "space_group": "R-3m", "property": "plasma frequency and Fermi velocity", "method": {"name": "r²SCAN", "program": "The DFT code and BoltzTraP2 26.3.1", "known_error": "In our tests on 28 metals, its plasma frequencies missed the measured ones by 13% in the median and were mostly too high, most of all in the magnets Fe and FeSn, at 1.7 and 2.6 times the measured."}, "notes": ["BoltzTraP2 interpolated the bands from 765 irreducible k-points. The sums over the Fermi surface are at 300 K, without spin–orbit coupling. The plasma frequency is Drude's, unscreened. All electrons are taken to have one mean free path λ, which isn't calculated. Correlations that make electrons heavier are left out."], "caution": "The crystal's structure or ground state is in some doubt; see the notes after the results.", "structure": {"cell": {"a": 4.132, "c": 40.278}, "sites": [["Th", "6c", 0, 0, 0.1251], ["Th", "6c", 0, 0, 0.3757], ["P", "3a", 0, 0, 0], ["P", "6c", 0, 0, 0.249], ["S", "3b", 0, 0, 0.5]], "relaxed_in": "r²SCAN", "starting_structure": "a calculated one from the Alexandria database"}, "values": {"plasma_frequency_eV": 4.87, "rms_fermi_velocity_1e5_m_per_s": 6.52, "resistivity_times_mean_free_path_1e-16_ohm_m2": 14.6, "lowest_plasma_frequency_eV": 4.85, "highest_plasma_frequency_eV": 4.92, "resistivity_times_mean_free_path_along_best_axis_1e-16_ohm_m2": 14.6, "resistivity_times_mean_free_path_along_worst_axis_1e-16_ohm_m2": 14.6}, "ground_state": {"method": "r²SCAN", "program": "dft", "energy_above_hull_meV_per_atom": 6, "magnetic_order": "none"}, "notes_on_the_results": {"notes": ["The plasma frequency is 4.85 eV in the ab plane and 4.92 along c, with a root mean square of 4.87. On their own k-mesh, these sums have 0.53 states per eV and atom at the Fermi level.", "The remaining notes are on the crystal's structure and ground state.", "The crystal lies 6 meV per atom above another structure of this formula, one built by analogy with a form of Th₄As₃S, in space group P2/c."]}, "run_times": {"this_property": ["r²SCAN single point with band energies, 2 runs (8 atoms, 256 k-points): 21 s (bands at 49 k-points) and 29 s (bands at 111 k-points) on 4 vCPUs (Intel Xeon).", "r²SCAN single point with band energies, 5 runs (8 atoms, 256 k-points): from 18 s (bands at 320 k-points) to 28 s (bands at 765 k-points) on 16 vCPUs (Intel Xeon), summing to 2.0 min.", "BoltzTraP2, band interpolation and Boltzmann transport, 4 runs (8 atoms, 7 bands): from 5 s (338 irreducible k-points) to 9 s (765 irreducible k-points) on 4 vCPUs (AMD EPYC), summing to 28 s.", "Together these used 37 vCPU-minutes."]}}